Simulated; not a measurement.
{"what": "The least recoil energy that knocks GaF off a surface, as in sputtering and in the ion step of plasma atomic layer etching", "surface": "a rearranged form of bare β-Ga₂O₃(010), then modified (O replaced by 2 F: 1 in the cell, or 0.7 per nm²)", "kick": "It's given to the group GaF, led by its Ga, with ligands that it shared with its neighbours, along the outward normal. All its atoms get the same velocity, whereas a real collision usually hits one. Of a recoil of the Ga alone, only 79% would be the motion of the group as a whole, so its threshold could be quite different.", "series": "Other records change the material, its ending, the modifier, its coverage, the kicked atoms or the angle.", "method": "Born–Oppenheimer molecular dynamics in plane-wave PAW DFT, with r²SCAN in VASP, a cutoff of 400 eV and no dipole correction. It has Γ alone, Gaussian smearing of 0.08 eV, whose free energy it follows, and the PAW files F, Ga_d and O.", "search": "The kicked atoms are given one common velocity, and the rest start still, at 0 K. Velocity Verlet moves them on VASP's forces, with no thermostat and a time step that keeps each move under about 0.1 Å. As bonds stretch, the electrons are solved again from spin-polarised starts, and a lower state is taken. A trial near the threshold then goes back to about where that state became the lower. The energy that it still gains is added to the outward motion of the kicked atoms and their ligands. A trial ends once the leading atom has turned back, or has come clear, with whatever it carries, by 2.5 Å more than the covalent radii's sum and at least 4 Å, or by 0.8 Å less once it's over the whole slab and pulled by under 0.2 eV/Å. One that does neither in 1.6 ps or 700 steps, or that nears the slab's next image, counts as not leaving. One that is clear counts as leaving if it has energy to spare. That is its kinetic energy along the normal, less the binding that remains and the numerical drift of the total energy, of which a hot molecule, or one with atoms that weren't kicked, is charged only its rise's share. The binding comes from the slab and the fragment calculated apart, each neutral and as it stands. Kicks are tried until one that takes it off and one that doesn't lie within 6%. That assumes that a stronger kick never does less, which can fail where the atom runs into others or can take them with it. Where that seemed likely, a weaker kick was tried too.", "limits": "This is one site and one direction, and counts only the first flight. What leaves is taken to be neutral, and the electrons stay in their lowest state that was found. Their total spin is free to change, which a real flight may be too quick for, and would then cost more. There are no vibrations, which would spread the threshold, and no spin–orbit coupling, which would lower it for a heavy open-shell atom. It isn't the ion energy at which sputtering begins, since an ion passes on only part of its energy, and that has to be turned outwards.", "check_against_measurements": "Three thresholds in r²SCAN were checked against electron-beam damage. A threshold's largest part is the energy to free an atom, which was checked by 24 elements' cohesive energies, without zero-point or spin–orbit terms. In r²SCAN those are a mean of 0.36 eV (6%) off, and the differences between elements 0.51 eV (25%), of which 94% have the right sign. The three thresholds meet the marks that were set beforehand, and those differences miss theirs, of 20%. Neither check has a surface of this sort, so it's unchecked.", "slab": "Ga₄₈F₂O₇₁, over 137 Å². The slab was cut from the bulk crystal, with 6 planes, of which the lowest 2 are held. Its back is bare and relaxed. All that, and any count in its name, describes the surface as it was first made. A further search with nothing added, on learned potentials and then in DFT, found a rearranged form, which is the start here. Its energy against the first, in eV a cell, is -1.19 in r²SCAN+rVV10, -2.11 in RPBE and -1.30 in rev-vdW-DF2. Back bonds broken: 10 Ga–O. New ones: 14 Ga–O. A real surface needn't have this form. The modified layer is the lowest, in r²SCAN+rVV10 in our DFT code, of those that learned potentials proposed after 5,096 trial structures. A plasma leaves a layer that is less ordered, and often thicker. Its lattice is r²SCAN+rVV10's, from our DFT code. Its free atoms were relaxed in r²SCAN in VASP, to a largest force of 0.04 eV/Å.", "threshold_in_r²SCAN": {"eV": 15.8, "between_eV": [15.34, 16.23], "found": "as the middle of those two kicks, to within 2.8%", "the_Ga_leaves_just_above_it_as": "GaF", "ratio_to_the_frozen_removal_energy": 1.74}, "the_kicked_atoms": {"about": "In r²SCAN, before the kick. Bonds are judged by distance, up to 1.25 times the covalent radii's sum, but none is counted between a compound's cations, and only one for an H on a non-metal. Bader's charges scatter by about 0.1 e between like atoms.", "kicked_mass_Da": 88.7, "depth_of_the_Ga_under_the_highest_atom_Å": 0.53, "bonds_to_the_rest_Å": {"Ga–O": [1.78, 1.8, 1.87], "F–Ga": [1.9]}, "bonds_within_the_group_Å": {"Ga–F": [2.1]}, "Bader_charges_e": {"the_kicked_Ga": 1.88, "the_whole_group": 1.14, "mean_of_the_atoms_that_hold_it": {"Ga": 1.98, "O": -1.23}}, "the_slab's_gap_on_these_k_points_eV": 2.02}, "frozen_removal_energy": {"about": "The energy to take the kicked atoms far away with every atom frozen, theirs and the slab's, as single points on the r²SCAN structure. The slab and the free atoms are each neutral, and each the lowest that a few starting spins led to. The other methods start from r²SCAN's electronic states, and only rVV10 has long-range dispersion. Nothing relaxes, so it's more than a desorption energy.", "eV": {"r²SCAN": 9.05, "r²SCAN+rVV10": 9.3, "PBEsol": 9.21, "RPBE": 7.36, "HSE06": 8.89}, "the_methods": "agree that it costs energy", "spread_eV": 1.94, "spread_%_of_r²SCAN's": 21.4, "moments_in_r²SCAN_μB": {"free GaF": 0, "the slab that is left": 2.0}}, "trials_in_r²SCAN": [{"kick_eV": 12.98, "outcome": "the Ga turned back", "after_fs": 282, "steps_calculated": 119, "highest_rise_of_the_group's_centre_Å": 2.85, "gained_by_changes_of_spin_state_eV": 0.03, "drift_of_the_total_energy_%_of_the_kick": 2.3}, {"kick_eV": 14.5, "outcome": "the Ga turned back", "after_fs": 217, "steps_calculated": 107, "highest_rise_of_the_group's_centre_Å": 3.85, "gained_by_changes_of_spin_state_eV": 0.01, "drift_of_the_total_energy_%_of_the_kick": 2.0}, {"kick_eV": 15.34, "outcome": "the Ga turned back", "after_fs": 195, "steps_calculated": 101, "highest_rise_of_the_group's_centre_Å": 4.17, "gained_by_changes_of_spin_state_eV": 0.02, "drift_of_the_total_energy_%_of_the_kick": 1.3}, {"kick_eV": 16.23, "outcome": "GaF leaves", "after_fs": 132, "steps_calculated": 78, "highest_rise_of_the_group's_centre_Å": 4.73, "kinetic_energy_along_the_normal_eV": 3.35, "binding_that_remains_eV": 0.12, "spare_eV": 3.13, "gained_by_changes_of_spin_state_eV": 0.01, "drift_of_the_total_energy_%_of_the_kick": 1.0}], "the_slowest_flight_that_left": {"about": "In r²SCAN, after the kick of 16.23 eV. The rise, the kinetic energy and the pull are along the normal, for the centre of mass of the kicked atoms with any ligands that hung on them, less any that have broken away. Their moment is that within the PAW spheres, which hold only part of it.", "columns": ["fs", "rise_Å", "kinetic_energy_eV", "the_cell's_potential_energy_eV", "pull_back_eV_per_Å", "moment_μB"], "rows": [[9.01, 0.52, 14.31, 1.79, 5.75, 0.0], [19.04, 1.05, 11.08, 4.19, 6.31, 0.0], [29.08, 1.51, 8.43, 6.17, 4.76, 0.17], [41.99, 2.03, 6.52, 7.65, 2.66, 0.34], [55.82, 2.52, 5.33, 8.33, 2.3, 0.42], [71.67, 3.03, 4.3, 9.44, 1.57, 0.36], [87.95, 3.51, 3.76, 9.91, 0.71, 0.22], [106.66, 4.03, 3.49, 9.95, 0.37, 0.1], [123.94, 4.51, 3.37, 9.68, 0.17, 0.03]], "hardest_pull_eV_per_Å": 6.33, "at_a_rise_of_Å": 0.96, "as_GaF_comes_clear": {"angle_from_the_normal_deg": 27, "kinetic_energy_of_its_sideways_motion_eV": 0.84, "kinetic_energy_of_its_rotation_and_vibration_eV": 0.56, "kinetic_energy_of_the_slab_eV": 1.52, "largest_move_of_an_atom_of_the_slab_Å": 1.45}}, "tests_of_the_method": {"The frozen removal energy in r²SCAN on a shifted 2×2 mesh": {"eV": 9.07, "difference_eV": 0.02, "difference_%": 0.2}}, "structure": {"about": "In Å, with atoms counted from 0.", "cell": [[11.595, 0.0, 0.0], [-2.913, 11.854, 0.0], [0.0, 0.0, 23.2]], "symbols": ["Ga", "Ga", "Ga", "Ga", "Ga", "Ga", "Ga", "Ga", "O", "O", "O", "O", "O", "O", "O", "O", "O", "O", "O", "O", "Ga", "Ga", "Ga", "Ga", "Ga", "Ga", "Ga", "Ga", "O", "O", "O", "O", "O", "O", "O", "O", "O", "O", "O", "O", "Ga", "Ga", "Ga", "Ga", "O", "O", "O", "O", "O", "O", "Ga", "Ga", "Ga", "Ga", "O", "O", "O", "O", "O", "Ga", "Ga", "Ga", "Ga", "O", "O", "O", "Ga", "Ga", "Ga", "Ga", "O", "O", "O", "O", "O", "O", "O", "O", "O", "O", "Ga", "Ga", "Ga", "Ga", "O", "O", "O", "O", "O", "O", "Ga", "Ga", "Ga", "Ga", "O", "O", "O", "O", "O", "Ga", "Ga", "Ga", "Ga", "O", "O", "O", "Ga", "Ga", "Ga", "Ga", "O", "O", "O", "O", "O", "O", "O", "O", "O", "F", "F"], "positions": [[2.92, 7.38, 2.366], [8.718, 7.38, 2.366], [-0.049, 4.481, 2.366], [5.748, 4.481, 2.366], [1.456, 10.06, 2.404], [7.253, 10.06, 2.404], [1.415, 1.8, 2.404], [7.212, 1.8, 2.404], [-1.263, 7.878, 2.001], [4.535, 7.878, 2.001], [4.134, 3.983, 2.0], [9.931, 3.983, 2.0], [1.372, 8.219, 2.035], [7.17, 8.219, 2.035], [1.499, 3.641, 2.036], [7.296, 3.641, 2.036], [1.456, 0.069, 2.014], [7.253, 0.069, 2.014], [1.416, 11.791, 2.014], [7.213, 11.791, 2.014], [4.34, 0.983, 3.488], [10.137, 0.983, 3.488], [-1.469, 10.877, 3.488], [4.329, 10.877, 3.488], [3.006, 4.064, 3.47], [8.803, 4.064, 3.47], [-0.135, 7.796, 3.471], [5.663, 7.796, 3.471], [0.068, 2.008, 3.723], [5.866, 2.008, 3.723], [2.803, 9.852, 3.722], [8.6, 9.852, 3.722], [2.818, 2.07, 3.684], [8.616, 2.07, 3.684], [0.053, 9.79, 3.684], [5.85, 9.79, 3.684], [0.099, 5.854, 3.574], [5.896, 5.854, 3.574], [2.772, 6.006, 3.574], [8.57, 6.006, 3.574], [2.853, 6.922, 5.211], [0.001, 4.912, 5.207], [1.535, 9.965, 5.192], [1.369, 1.909, 5.236], [-1.329, 7.772, 5.066], [4.163, 4.08, 5.086], [1.293, 7.976, 5.153], [1.564, 3.893, 5.159], [1.473, -0.023, 5.129], [4.31, 0.034, 5.128], [4.345, 1.081, 6.671], [-1.479, 10.835, 6.688], [3.043, 4.021, 6.659], [-0.191, 7.834, 6.577], [0.134, 1.963, 6.713], [2.768, 2.063, 6.652], [0.105, 9.806, 6.633], [0.072, 5.947, 6.728], [2.831, 5.944, 6.756], [2.919, 6.947, 8.341], [0.127, 4.965, 8.297], [1.483, 9.979, 8.06], [1.222, 1.913, 8.281], [-1.337, 8.076, 8.142], [4.294, 3.823, 8.132], [-1.466, 11.831, 8.24], [3.157, 3.758, 9.684], [0.014, 11.888, 9.39], [4.386, 5.885, 10.899], [-0.096, 8.116, 9.583], [7.381, 3.797, 8.153], [5.826, 6.005, 9.638], [2.868, 5.782, 9.706], [1.403, 8.082, 8.32], [2.761, 9.907, 6.679], [1.457, 11.878, 8.2], [-0.334, 13.69, 9.692], [4.097, 4.107, 11.22], [0.39, 10.038, 9.684], [4.678, 7.673, 11.208], [8.639, 6.915, 5.217], [5.801, 4.895, 5.189], [7.322, 9.937, 5.184], [7.158, 1.921, 5.201], [4.482, 7.762, 5.082], [9.934, 4.144, 5.148], [7.087, 7.958, 5.137], [7.375, 3.89, 5.137], [7.295, -0.01, 5.118], [10.109, 0.008, 5.102], [10.172, 1.025, 6.634], [4.331, 10.839, 6.67], [8.798, 4.1, 6.745], [5.619, 7.771, 6.63], [5.969, 1.919, 6.701], [8.632, 2.072, 6.65], [5.877, 9.785, 6.608], [5.85, 5.882, 6.717], [8.662, 6.017, 6.821], [8.682, 7.06, 8.373], [5.858, 4.838, 8.28], [7.244, 9.915, 8.031], [7.297, 1.925, 8.082], [4.427, 8.007, 8.145], [10.115, 3.993, 8.223], [4.348, 11.855, 8.236], [9.775, 3.06, 9.828], [5.823, 11.742, 9.393], [10.095, 5.853, 10.766], [5.636, 7.979, 9.671], [13.183, 3.82, 8.299], [11.584, 6.152, 9.678], [8.598, 6.496, 10.056], [7.082, 8.032, 8.208], [8.558, 9.866, 6.67], [7.21, 11.808, 8.133], [5.57, 13.571, 9.709], [10.054, 4.121, 11.247], [6.225, 9.966, 9.69], [10.75, 7.771, 11.297], [11.363, 2.003, 9.619]], "held_atoms": [0, 1, 2, 3, 4, 5, 6, 7, 8, 9, 10, 11, 12, 13, 14, 15, 16, 17, 18, 19, 20, 21, 22, 23, 24, 25, 26, 27, 28, 29, 30, 31, 32, 33, 34, 35, 36, 37, 38, 39], "kicked_atoms": [108, 119], "direction_of_the_kick": [0, 0, 1], "moves_of_over_0.2_Å_by_the_end_of_the_trial_at_16.23_eV": {"Ga 60": [-0.01, 0.18, 0.41], "Ga 62": [-0.15, 0.08, 0.18], "O 85": [-0.02, 0.13, 0.16], "O 98": [-0.09, 0.04, 0.19], "Ga 99": [0.21, -0.1, 0.26], "O 104": [-0.27, 0.6, 0.72], "Ga 106": [-0.07, 0.25, 0.54], "Ga 107": [0.11, 0.17, 0.06], "Ga 108": [-0.45, -0.66, 4.43], "O 110": [-0.11, 0.04, 0.2], "O 111": [0.36, 0.33, 0.23], "O 112": [1.11, 0.89, 0.28], "O 113": [0.26, 0.06, 0.45], "O 116": [0.05, 0.18, 0.13], "O 117": [0.12, -0.55, 0.8], "F 119": [-0.35, -2.66, 5.84], "F 120": [-0.05, 0.38, 0.26]}}, "run_times": ["r²SCAN relaxation in VASP (121 atoms): 796 s on 32 vCPUs (Intel Xeon).", "single point in VASP (r²SCAN), 5 runs (119 to 121 atoms): 138 to 1,907 s each on 32 vCPUs (AMD EPYC, Intel Xeon).", "single points of a free atom or molecule in VASP, in several spin states (r²SCAN), 2 runs (2 atoms): 66 to 79 s each on 16 vCPUs (AMD EPYC, Intel Xeon).", "a leg of a r²SCAN trajectory in VASP, 20 runs (121 atoms): 2,578 to 5,506 s each on 32 vCPUs (AMD EPYC, Intel Xeon).", "single points in VASP (r²SCAN, r²SCAN+rVV10, PBEsol, RPBE), 2 runs (119 to 121 atoms): 295 to 785 s each on 32 vCPUs (AMD EPYC, Intel Xeon).", "single points of a free atom or molecule in VASP, in several spin states (r²SCAN, r²SCAN+rVV10, PBEsol, RPBE) (2 atoms): 80 s on 16 vCPUs (AMD EPYC).", "r²SCAN single point in VASP, with Bader's charges by critic2 (121 atoms): 169 s on 32 vCPUs (AMD EPYC).", "single points in VASP (r²SCAN, HSE06), 2 runs (119 to 121 atoms): 1,193 to 2,639 s each on 32 vCPUs (AMD EPYC).", "single points of a free atom or molecule in VASP, in several spin states (r²SCAN, HSE06) (2 atoms): 87 s on 16 vCPUs (Intel Xeon)."]}